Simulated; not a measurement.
{"formula": "FeInVF6", "space_group": "C2", "property": "relaxed structure and formation energy", "method": {"name": "r²SCAN+U (U = 2.5 eV on Fe and 1 eV on V)", "program": "our DFT code", "known_error": "On oxides and halides with a U in our tests, it missed measured formation enthalpies by 0.03 eV per atom and volumes by 1% on average. Its competing phases and elements may have used one too. Put on one zero, their energies agreed within 0.13 meV per atom in nine of ten, but about one magnetic run in fifty ended in another state."}, "notes": ["A learned potential took the relaxation's first steps, and DFT finished it. No distortion of lower symmetry was looked for, except any that an order of spins or orbitals brings, so the crystal may be unstable against one.", "The hull is built from a list of measured and predicted phases of these elements, in the same method. Most of those were relaxed by a learned potential and then loosely by DFT, which in a few left the potential's cell as it was.", "The energies of the metals with a U, and of O₂, F₂ and Cl₂, each have a shift that is fitted to measured formation enthalpies.", "In our tests on fluorides of Cr and Co, the method favoured the metal's higher valence by about 0.2 eV per metal atom, which bears on the energy above the hull.", "A label such as F1 counts that element's sites, in the structure's order.", "The formation energy is relative to Fe's fitted energy, tetragonal In, V's fitted energy and F₂'s fitted energy.", "Our list of phases has no other structure of this formula, so none was compared.", "Its gap is called direct or indirect in the zone of the magnetic cell, which is twice as large as the crystal's primitive cell and folds its bands.", "In our tests on five chlorides and bromides, the gap in r²SCAN with a U was up to 1.5 eV too narrow. We have tested no fluoride, whose gap may be several eV too narrow.", "r²SCAN+U can choose the wrong magnetic order, or give one to a crystal that really has none."], "caution": "Some of these results are doubtful; see the notes after them.", "values": {"formation_energy_eV_per_atom": -2.628, "energy_above_hull_meV_per_atom": 59, "band_gap_eV": 1.45, "gap_is_direct": false, "least_direct_gap_eV": 1.48, "density_g_per_cm3": 3.73, "volume_Å3_per_atom": 16.59, "magnetic_order": "antiferromagnetic", "kind_of_order_is_decided_in_this_method": true, "net_moment_μB_per_formula_unit": 0.0, "dimensions_of_bonding": 3, "is_polar": true, "nearest_neighbours_Å": {"V–F": 1.92, "Fe–F": 2.02, "In–F": 2.73}, "neighbours": {"Fe": "6 F (2 at 2.02, 2 at 2.11 and 2 at 2.13 Å) [FeF₆ octahedron, angles 75 to 97°]", "In": "6 F (2 at 2.73 and 4 at 2.77 Å) [InF₆ octahedron, angles 80 to 103°]", "V": "6 F (2 at 1.92, 2 at 1.94 and 2 at 1.99 Å) [VF₆ octahedron, angles 80 to 97°]", "F1": "1 V at 1.94 Å, 1 Fe at 2.11 Å (V–F–Fe 101°) and 1 In at 2.73 Å", "F2": "1 V at 1.99 Å, 1 Fe at 2.02 Å (V–F–Fe 103°) and 1 In at 2.77 Å", "F3": "1 V at 1.92 Å, 1 Fe at 2.13 Å (V–F–Fe 102°) and 1 In at 2.77 Å"}, "shortest_distances_of_other_pairs_Å": {"Fe–V": 3.13}, "lowest_mixture_of_other_formulas": [{"formula": "InVF4", "space_group": "C2/c", "share_of_atoms": 0.667, "formation_energy_eV_per_atom": -2.761, "structure_is_from": "Alexandria"}, {"formula": "FeF2", "space_group": "P4_2/mnm", "share_of_atoms": 0.333, "formation_energy_eV_per_atom": -2.537, "structure_is_from": "the Materials Project"}], "energy_above_that_mixture_meV_per_atom": 59}, "structure": {"cell": {"a": 5.362, "b": 9.539, "c": 5.838, "beta": 90.71}, "sites": [["Fe", "2a", 0, 0, 0], ["In", "2b", 0, 0.3372, 0.5], ["V", "2a", 0, 0.6722, 0], ["F", "4c", 0.1288, 0.825, 0.8159], ["F", "4c", 0.1807, 0.5278, 0.8192], ["F", "4c", 0.2087, 0.1491, 0.8087]], "relaxed_in": "r²SCAN+U (U = 2.5 eV on Fe and 1 eV on V)", "before_relaxation": {"source": "a calculated one from the Alexandria database", "space_group": "C2", "cell": {"a": 5.481, "b": 9.691, "c": 5.862, "beta": 90.47}, "sites": [["Fe", "2a", 0, 0, 0], ["In", "2b", 0, 0.3366, 0.5], ["V", "2a", 0, 0.6709, 0], ["F", "4c", 0.1259, 0.8255, 0.8136], ["F", "4c", 0.1813, 0.5269, 0.8174], ["F", "4c", 0.2077, 0.148, 0.8079]]}}, "repeats": [{"of": "relaxation and ground state", "report": ["VASP relaxed FeInVF₆ again in r²SCAN+U, from our DFT code's structure and magnetic order, with VASP's own PAW files. Our DFT code's values are in brackets.", "It has space group C2, with a = 5.358 Å (5.362 Å), b = 9.527 Å (9.539 Å), c = 5.847 Å (5.838 Å), β = 90.72° (90.71°), and no atom shifted by more than 0.010 Å within the cell.", "Formation energy: −2.600 eV per atom (−2.628).", "Volume: 16.58 Å³ per atom (16.59).", "Gap: 0.99 eV (1.45).", "Largest site moment: 3.48 μB (3.46).", "VASP's U acts within its atomic spheres, on other orbitals than our DFT code's, so the codes differ more than they would without a U. They differ most for high-spin Fe²⁺, which this crystal has: in our tests VASP's gap was then 0.4 to 0.5 eV smaller, and its formation energy about 0.2 eV per Fe higher. VASP's fitted energies for Fe, V and F were matched to our DFT code's results, so the formation energies agree partly by construction.", "In the repeat of the ground state's state, each element's largest moment in μB is Fe 3.48 (3.46) and V 1.54 (1.54).", "The repeat ended in the magnetic order that it was started in.", "VASP can't search for the lowest filling of the d orbitals, so it was started from the one that our DFT code found, and kept that. Started from free atoms instead, it finds the same filling."], "run_times": {"this_calculation": ["The learned potential PET-OMat, finite-difference Hessian to precondition DFT's relaxation (18 atoms): 8 s on 4 vCPUs (AMD EPYC)."]}}], "notes_on_the_results": {"notes": ["Occupations of the d shells' natural orbitals, out of 1 for each spin, with U = 2.5 eV on Fe and 1 eV on V: Fe, majority 1.00 × 4, 0.99 and minority 0.99, 0.09, 0.06, 0.03 × 2; V, majority 0.99 × 2, 0.21, 0.19, 0.13 and minority 0.18, 0.17, 0.09, 0.07, 0.06.", "The electrons with a U may settle in several states, and this is the lowest that a search found in this cell."]}, "run_times": {"relaxation_and_ground_state": ["The learned potential PET-OMat, first guess at the structure, which DFT may not use (9 atoms): 8 s on 4 vCPUs (AMD EPYC).", "Our DFT code, r²SCAN+U single point, 19 runs: from 9 s (9 atoms, 60 k-points, light settings) to 26 s (18 atoms, 36 k-points, spin-polarised, light settings) on 4 vCPUs (AMD EPYC), summing to 5.5 min.", "Our DFT code, r²SCAN+U single point, 5 runs (spin-polarised, light settings): from 10 s (18 atoms, 40 k-points) to 16 s (36 atoms, 24 k-points) on 16 vCPUs (AMD EPYC), summing to 61 s.", "Our DFT code, r²SCAN+U search for the lowest filling of the orbitals, 2 runs (spin-polarised, light settings): 21 s (18 atoms, 12 k-points) and 2.0 min (9 atoms, 3×3×3 k-mesh) on 4 vCPUs (AMD EPYC).", "Our DFT code, r²SCAN+U relaxation, 5 runs (spin-polarised): from 18 s (9 atoms, 60 k-points, 9 steps) to 34 s (18 atoms, 144 k-points, 3 steps) on 16 vCPUs (AMD EPYC), summing to 2.1 min.", "Our DFT code, r²SCAN+U single point with band energies, 2 runs (18 atoms, 144 k-points, spin-polarised): 38 s (bands at 20 k-points) and 52 s (bands at 79 k-points) on 16 vCPUs (AMD EPYC).", "Together these used 1.8 vCPU-hours."]}}